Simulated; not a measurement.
{"formula": "ZnGeSb2", "space_group": "I-42d", "property": "spin–orbit splittings at the band edges", "method": {"name": "r²SCAN with spin–orbit coupling", "program": "dft", "known_error": "In our tests on 11 semiconductors with no atom heavier than tellurium, r²SCAN's split-off energies were typically 5% under the measured ones (in Carrier and Wei, arXiv:cond-mat/0403409), while its gaps are usually too narrow, and its spin splittings have had only one test against measurement (Sakano et al., arXiv:1205.3005)."}, "notes": ["The bands, and so the gap, were made self-consistent with spin–orbit coupling, with no atom moved.", "The remaining notes are on the crystal's structure and ground state.", "With spin–orbit coupling a gap in r²SCAN+rVV10 is usually too narrow, so it needn't be nearer the real one than the gap without."], "caution": "The crystal's structure or ground state is in some doubt; see the notes after the results.", "structure": {"cell": {"a": 6.092, "c": 12.095}, "sites": [["Zn", "4a", 0, 0, 0], ["Ge", "4b", 0, 0, 0.5], ["Sb", "8d", 0.2453, 0.25, 0.125]], "relaxed_in": "r²SCAN+rVV10", "starting_structure": "a calculated one, made by putting other elements into a structure from the Materials Project or the Crystallography Open Database and relaxing it with the learned potential PET-OMat"}, "values": {"r²SCAN_gap_without_the_coupling_eV": 0.23, "r²SCAN_gap_with_the_coupling_eV": 0.0}, "ground_state": {"method": "r²SCAN+rVV10", "program": "dft", "energy_above_hull_meV_per_atom": 15, "magnetic_order": "none"}, "notes_on_the_results": {"notes": ["With the coupling any gap is under 0.05 eV in this functional, so there are no band edges to tell of.", "HSE06 with the coupling keeps a gap, of 0.38 eV.", "The remaining notes are on the crystal's structure and ground state.", "In r²SCAN+rVV10, a gap as narrow as this crystal's is often half the real one, or less."]}, "run_times": {"this_property": ["r²SCAN single point, 2 runs (8 atoms): 6 s (75 k-points) and 13 s (200 k-points) on 4 vCPUs (AMD EPYC).", "r²SCAN single point with band energies, 3 runs (8 atoms, 5×5×5 k-mesh): from 8 s (bands at 3 k-points) to 24 s (bands at 70 k-points) on 4 vCPUs (AMD EPYC), summing to 44 s.", "r²SCAN+SOC single point with band energies (8 atoms, 75 k-points, with a search for the band edges): 1.8 min on 16 vCPUs (Intel Xeon).", "Together these used 32 vCPU-minutes."]}}